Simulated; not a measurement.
{"formula": "Au2In3Al", "space_group": "P-4m2", "property": "optical response and colour of a metal", "method": {"name": "r²SCAN", "program": "dft", "known_error": "In our tests on 21 metals, its reflectance near 633 nm missed the measured one by 4 percentage points in the median, but by 19 to 28 in copper, TiN and AuAl₂, and in an earlier test by 38 in VN."}, "notes": ["The spectrum is that of independent particles, without local fields or spin–orbit coupling. The free electrons' damping isn't calculated, but taken as 0.1 eV. The transitions between bands are smeared by 0.1 eV, and their lifetimes, which would smooth peaks and dips, are left out.", "A reflectance is a flat surface's at normal incidence, and the colour is that of its mirror reflection in daylight. They and ε are means over polarisations. The film is free-standing and has that mean ε, and the sunlight is AM1.5G. The sphere is far smaller than the wavelength, and a value for a range is a mean over photon energy. The dip is the lowest clear local minimum from 390 to 750 nm, and its place is only rough.", "r²SCAN puts the filled d bands of Au too high, so any transitions from them begin too low, in a true metal by some tenths of an eV.", "The lowest plasmon is taken as the first energy at which ε₁ rises through zero with an ε₂ under 2, or under 5 if that zero is sharp. The strongest peak of energy loss can lie far higher. Over 8 eV ε₁ often grazes zero, so the plasmon can be many eV wide, and another zero could have counted. Its energy hasn't been tested against measurement."], "structure": {"cell": {"a": 4.547, "c": 6.436}, "sites": [["Au", "2g", 0, 0.5, 0.2673], ["In", "1a", 0, 0, 0], ["In", "1b", 0.5, 0.5, 0], ["In", "1c", 0.5, 0.5, 0.5], ["Al", "1d", 0, 0, 0.5]], "relaxed_in": "r²SCAN", "starting_structure": "a calculated one from the Open Quantum Materials Database"}, "values": {"unscreened_plasma_energy_of_free_electrons_eV": 7.38, "least_unscreened_plasma_energy_over_polarisations_eV": 7.24, "polarisation_of_plasmon_and_onset": "none, as they are those of the mean ε", "lowest_plasmon_eV": 10.75, "interband_onset_eV": null, "reflectance_percent": {"450 nm": 75, "550 nm": 61, "633 nm": 48, "650 nm": 47}, "permittivity_at_633_nm": {"ε1": 3.3, "ε2": 17}, "dip_in_reflectance": {"wavelength_nm": 650, "reflectance_percent": 47}, "interband_ε2": {"0.5 eV": 50, "0.75 eV": 29, "1 eV": 18, "1.25 eV": 13, "1.5 eV": 11, "2 eV": 18, "3 eV": 11, "5 eV": 3.7}, "colour_CIELAB": {"L*": 82, "a*": -4, "b*": -12, "C*": 13}, "sunlight_absorbed_by_an_opaque_piece_percent": 27, "daylight_through_a_10_nm_film_percent": 16, "width_of_hyperbolic_range_eV": 0.0, "absorption_of_a_small_sphere_in_water_um2_per_um3": {"400 to 700 nm": 10, "700 to 1350 nm": 5.3}, "mean_interband_ε2_from_800_to_2500_nm": 22}, "ground_state": {"method": "r²SCAN", "program": "dft", "energy_above_hull_meV_per_atom": 51, "magnetic_order": "none"}, "notes_on_the_results": {"notes": ["The free electrons' plasma energy is 7.38 eV (7.5 across c and 7.2 along c). The mean ε₁ first rises through zero at 1.88 eV, but with an ε₂ of 14 that is too damped to count as a plasmon. The lowest zero that is sharp, or has little loss, is the plasmon at 10.75 eV.", "Up to 8 eV, the mean ε₂ of the transitions between bands has a local peak of 31 at 2.3 eV. It is already over 1 at 0.3 eV, the lowest energy that is looked at, so no onset is given. A clear window, in which it stays under 1 just above the plasmon, is looked for only where the plasmon lies under 5 eV.", "Between 0.5 and 5 eV, a small sphere of it in water absorbs with its most prominent peak at 1.79 eV, where its cross-section for each volume is 15 μm² per μm³ and ε is −2.9 + 13i for the polarisation that absorbs most. By 5 eV that cross-section has risen further, to 142. The sphere's plasmon needs ε₁ near −3.5 and a small ε₂."]}, "run_times": {"this_property": ["r²SCAN single point with independent-particle optics (6 atoms, 490 k-points, 245-point k-mesh for the optics, 80 bands, k·p interpolation between the k-points): 44 s on 4 vCPUs (AMD EPYC)."]}}